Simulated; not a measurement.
{"formula": "BaHfSi3O9", "space_group": "P-6c2", "property": "point defect", "of": {"defect": "interstitial H"}, "method": {"name": "r²SCAN supercell at one k-point, searched from several starting structures in PBEsol, corrected for its size, and set against HSE06's band edges", "program": "VASP 6.6.1, with our DFT code for the band edges and the permittivity, and pydefect 0.10.1 for the correction", "known_error": "Hydrogen's levels were 0.07 eV from measured ones on average in eight semiconductors, though in wide gaps it came out deep where a shallow state is also seen; formation energies were 0.5 eV off for Schottky and Frenkel pairs, nearly all in halides, and a like calculation of neutral oxygen vacancies was 0.8 eV off."}, "notes": ["Charges from +1 to −1 were calculated, in a supercell of 84 atoms whose images lie 10.0 Å apart. There, at one mean-value k-point, away from Γ, VASP relaxed twelve defect structures with PBEsol, and then, with r²SCAN, the best at each charge that the defect held. A relaxation stops, often at its first step in the second functional, once it is predicted to gain under 4 meV more in the first or 8 meV in the second, and that gain is counted. One that runs out of steps may have up to 50 meV left. The size correction (after Kumagai and Oba) uses a static permittivity of 8.5 to 8.9 by axis.", "Only its likeliest places were calculated, so a lower one may have been missed. Only the nearest neighbours are listed, so longer bonds may be left out. HSE06 often makes so wide a gap too narrow, by a few tenths of an eV or, in the widest, by over 2 eV, so levels may lie further from one edge or both than is given, and one just inside the true gap may be missed. The edges' error also passes into the formation energies of charged states, and of those with a shallow or localised carrier.", "The remaining notes are on the crystal's structure and ground state.", "The gap in r²SCAN is typically 20 to 30% too narrow, by our tests."], "structure": {"cell": {"a": 6.772, "c": 10.021}, "sites": [["Ba", "2a", 0, 0, 0], ["Hf", "2c", "1/3", "2/3", 0], ["Si", "6k", 0.4443, 0.0529, 0.25], ["O", "6k", 0.4202, 0.2827, 0.25], ["O", "12l", 0.0869, 0.4081, 0.1165]], "relaxed_in": "r²SCAN", "starting_structure": "a calculated one from the Materials Project"}, "values": {"host_band_gap_eV": 6.48, "stable_charges": [1, -1], "transition_levels": [{"charges": "+1/-1", "above_valence_band_eV": 4.17, "below_conduction_band_eV": 2.3}], "formation_energy_with_fermi_level_at_valence_band_top_eV": {"+1": -2.0, "0": 3.12, "-1": 6.34}, "formation_energy_with_fermi_level_in_mid_gap_eV": 1.24, "growth_for_these_energies": {"favours_the_defect": "most", "chemical_potentials_from_elements_at_0_K_eV": {"H": -0.71}, "in_equilibrium_with": ["H₂ gas at 1000 K and 1 bar"]}}, "ground_state": {"method": "r²SCAN", "program": "our DFT code", "energy_above_hull_meV_per_atom": 0, "magnetic_order": "none"}, "notes_on_the_results": {"notes": ["Aligned by the mean electrostatic potential, HSE06's valence-band top lies 0.81 eV below r²SCAN's, and its conduction-band bottom 0.36 eV above r²SCAN's, whose gap is 5.31 eV with the supercell's settings. These values leave out spin–orbit coupling, which hardly changes the ground state's gap. Unless it is said below, a deep level stays put while those edges move, so its depth changes by that edge's shift.", "The level (+1/−1) takes more than one electron at once (negative U), and there the charge 0 lies 0.95 eV higher.", "At a charge of +1, it has 1 O at 1.03 Å. At a charge of −1, it has 2 Ba at 2.37 Å, 3 O at 2.59 Å and 3 Si at 2.83 Å.", "H₂ is taken as no richer than at 1000 K and 1 bar, and all else is at 0 K. Steam and hydrogen's other gaseous compounds are counted only as solids at 0 K, so in a crystal that hydrogen reduces easily the true formation energy is higher. With the Fermi level less than 2.00 eV above the valence-band top, or less than 0.14 eV below the conduction-band bottom, its energy is below zero, so it would form until it had pushed the Fermi level back."]}, "run_times": {"this_property": ["Our DFT code, r²SCAN single point (28 atoms, 48 k-points): 12 s on 4 vCPUs (AMD EPYC 9R45).", "Our DFT code, HSE06 single point with band energies (28 atoms, 18 k-points, bands at 1 k-point): 69 s on 16 vCPUs (AMD EPYC).", "Our DFT code, r²SCAN single point with band energies (28 atoms, 75 k-points, bands at 4 k-points): 25 s on 4 vCPUs (AMD EPYC).", "Our DFT code, r²SCAN DFPT Γ-point phonons, permittivity and Born charges with their ground state (28 atoms, 48 k-points, further k-points of its own for the field's response): 93 s on 16 vCPUs (AMD EPYC).", "pydefect, finite-size charge corrections, 12 runs: 2 to 3 s each on 4 vCPUs (AMD EPYC), summing to 29 s.", "Its runs, timed or not, include those on the perfect crystal, and any on an element, but not those behind its hull of competing phases."]}}